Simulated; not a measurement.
{"formula": "Na5Zr2F13", "space_group": "C2/m", "property": "Seebeck coefficient against doping and temperature", "of": {"carriers": "holes"}, "method": {"name": "Boltzmann equation at a constant relaxation time, on HSE06's bands with spin–orbit coupling, as our own script fitted them to its levels and r²SCAN's", "program": "The DFT code and BoltzTraP2 26.3.1", "known_error": "In our only tests with gaps over 1 eV in r²SCAN, on three oxides and TiCoSb, whose gaps reach 2.2 eV, it fell short of all 14 measured coefficients, typically by a third. Our checks add no k-points between the lines that a note describes, so a value can occasionally be off by several times what they show, above all where many bands cross near an edge, as in a supercell."}, "notes": ["Each mass is that of one parabolic band with as many holes and the same conductivity or Seebeck coefficient.", "While one sign of carrier conducts, the coefficient depends on how the relaxation time changes with energy, and not on its length. The second set of values has scattering in proportion to the density of states, which in doped crystals missed measurements by more, nearly always falling short, and sometimes had the wrong sign.", "Doping only moves the Fermi level in the static crystal's bands, which is crude at 10²¹ per cm³. Phonon drag and polarons are left out, and whether the crystal can be so doped or so heated isn't calculated.", "The remaining notes are on the crystal's structure and ground state.", "The gap of a halide in r²SCAN is typically 25 to 35% too narrow, by our tests."], "caution": "Some of these results are doubtful; see the notes after them.", "values": {"net_doping_per_cm3": [1e+18, 1e+19, 1e+20, 1e+21], "seebeck_coefficient_microvolt_per_K": {"300 K": [785, 586, 388, 186], "600 K": [825, 627, 428, 228], "900 K": [856, 658, 459, 260]}, "seebeck_coefficient_with_scattering_by_density_of_states_microvolt_per_K": {"300 K": [792, 593, 395, 195], "600 K": [821, 622, 424, 222], "900 K": [841, 643, 444, 243]}, "seebeck_coefficient_by_axis_microvolt_per_K": {"best conducting": {"300 K": [787, 589, 390, 188], "600 K": [823, 625, 426, 225], "900 K": [850, 651, 453, 253]}, "second": {"300 K": [768, 570, 372, 171], "600 K": [858, 660, 462, 270], "900 K": [925, 727, 529, 335]}, "third": {"300 K": [739, 541, 342, 140], "600 K": [842, 644, 446, 256], "900 K": [907, 709, 511, 316]}}, "conductivity_over_relaxation_time_1e18_per_ohm_m_s": {"300 K": [0.0048, 0.048, 0.47, 4.6], "600 K": [0.0037, 0.037, 0.37, 3.5], "900 K": [0.0028, 0.028, 0.28, 2.7]}, "conductivity_over_relaxation_time_by_axis_1e18_per_ohm_m_s": {"best conducting": {"300 K": [0.013, 0.13, 1.3, 13], "600 K": [0.01, 0.1, 1.0, 9.8], "900 K": [0.0076, 0.076, 0.76, 7.2]}, "second": {"300 K": [0.00063, 0.0063, 0.063, 0.58], "600 K": [0.0005, 0.005, 0.05, 0.48], "900 K": [0.00049, 0.0049, 0.049, 0.49]}, "third": {"300 K": [0.00051, 0.0051, 0.05, 0.41], "600 K": [0.00033, 0.0033, 0.033, 0.31], "900 K": [0.0003, 0.003, 0.03, 0.29]}}, "fermi_level_below_the_valence_band_top_eV": {"300 K": [-0.19, -0.13, -0.07, 0.0], "600 K": [-0.41, -0.29, -0.17, -0.05], "900 K": [-0.66, -0.48, -0.3, -0.11]}, "conductivity_mass_in_electron_masses": {"300 K": [5.9, 5.9, 5.9, 6.2], "600 K": [7.6, 7.6, 7.7, 8.0], "900 K": [10, 10, 10, 11]}, "seebeck_mass_in_electron_masses": {"300 K": [9.5, 9.5, 9.4, 8.5], "600 K": [6.5, 6.5, 6.5, 6.1], "900 K": [5.5, 5.5, 5.5, 5.3]}, "highest_power_factor_over_relaxation_time_1e10_W_per_m_K2_s": {"300 K": 16, "600 K": 18, "900 K": 18}, "doping_at_that_power_factor_per_cm3": {"300 K": 1e+21, "600 K": 1e+21, "900 K": 1e+21}, "seebeck_coefficient_at_that_power_factor_microvolt_per_K": {"300 K": 186, "600 K": 228, "900 K": 260}, "gap_of_these_bands_eV": 8.59}, "structure": {"cell": {"a": 11.559, "b": 5.485, "c": 8.403, "beta": 97.22}, "sites": [["Na", "2a", 0, 0, 0], ["Na", "4i", 0.1642, 0, 0.4278], ["Na", "4i", 0.2778, 0, 0.8454], ["Zr", "4i", 0.4266, 0, 0.255], ["F", "2d", 0, 0.5, 0.5], ["F", "8j", 0.0623, 0.261, 0.249], ["F", "8j", 0.134, 0.2729, 0.9312], ["F", "8j", 0.1821, 0.2616, 0.6431]], "relaxed_in": "r²SCAN", "starting_structure": "a calculated one from the Materials Project"}, "ground_state": {"method": "r²SCAN", "program": "dft", "energy_above_hull_meV_per_atom": 0, "magnetic_order": "none"}, "notes_on_the_results": {"notes": ["The holes are so heavy that they may hop rather than move in bands, which the calculation assumes.", "The bands are r²SCAN's, corrected by a fit to HSE06's own levels at 38 k-points. Near the edges the fit misses a point that is left out of it by about 2 meV, on average.", "The bands have a gap of 8.59 eV, against a gap of 7.03 eV in r²SCAN with spin–orbit coupling.", "Within 0.3 eV of their top, the valence bands have maxima at the zone-boundary point k = (1, 0, −0.5) (one valley, shared by 2 bands), at Γ (one valley, 0.14 eV lower), at the zone-boundary point k = (1, 0, −0.5) (one valley, 0.21 eV lower) and at the zone-boundary point k = (1, 0, −0.5) (one valley, 0.24 eV lower). Here k is in the reciprocal axes of the conventional cell. Valleys with a barrier of under 15 meV between them count as one. Where two bands cross, the interpolation can make the crossing look like a valley.", "The sums count the calculated bands' states within 1.2 eV of the band edges, with BoltzTraP2's limit on the Fermi function's argument (fd._FD_XMAX) set to 60. For the second set, our script finds the mean squared velocity at each energy in bins of 0.005 meV, on up to eight randomly shifted k-meshes.", "BoltzTraP2 interpolated the bands from 351 k-points that symmetry leaves distinct, and misses further points near the edges by about 1 meV. The crystal's lattice planes lie up to 8.3 Å apart, so each k-point near a band edge was put on a line of 12 across the zone, at right angles to those planes. As a check, the sums were repeated with lines of half as many, and with a Fourier series that is smoother from one line to the next, each time with other random shifts. That changes the given tables of Seebeck coefficients and conductivities by 3% or less, with a coefficient's size taken as at least 86 μV/K and at most 500.", "The values without an axis are for grains of all orientations side by side. In so low a symmetry the axes are the conductivity's principal ones, which are found anew at each doping and temperature. It can conduct under 5% as well along the second and along the third as it does at best, so the coefficient there is of little use.", "The highest power factor is sought among the dopings of 10¹⁷ to 10²¹ per cm³ that give the coefficient the carriers' own sign, and leave the Fermi level within 0.5 eV of the gap. At 300, 600 and 900 K it is still rising at one of those limits.", "The remaining notes are on the crystal's structure and ground state.", "Learned potentials relaxed some other structures of this formula and put them higher, and DFT didn't calculate them, so one may still be lower."]}, "run_times": {"this_property": ["r²SCAN+SOC single point with band energies, 5 runs (20 atoms, 36 k-points): from 9 s (bands at 3 k-points) to 25 s (bands at 51 k-points) on 16 vCPUs (AMD EPYC), summing to 94 s.", "Gaussian-process model of a hybrid's correction to the bands, 3 runs: 1 s each on 4 vCPUs (AMD EPYC), summing to 3 s.", "HSE06+SOC single point with band energies, 3 runs (20 atoms, 18 k-points, light settings): from 60 s (bands at 9 k-points) to 1.8 min (bands at 12 k-points) on 16 vCPUs (AMD EPYC), summing to 4.5 min.", "r²SCAN+SOC single point with band energies, 3 runs (20 atoms, 36 k-points): from 42 s (bands at 79 k-points) to 83 s (bands at 80 k-points) on 16 vCPUs (Intel Xeon), summing to 3.2 min.", "BoltzTraP2, band interpolation and Boltzmann transport, 3 runs (20 atoms, 23 bands): from 52 s (180 irreducible k-points) to 70 s (351 irreducible k-points) on 4 vCPUs (AMD EPYC), summing to 3.0 min.", "BoltzTraP2, band interpolation and search for valleys (20 atoms, 23 bands, 118 irreducible k-points): 4 s on 4 vCPUs (AMD EPYC).", "Together these used 2.7 vCPU-hours."]}}